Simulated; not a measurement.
{"formula": "ZrCoGa", "space_group": "P-62m", "property": "phonon-limited electrical resistivity", "method": {"name": "An attempt at harmonic phonons and their coupling to each spin's electrons by linear response in PBEsol, without spin–orbit coupling", "program": "dft", "known_error": "It leaves out magnons and disorder of the spins, and in our tests it gave 0.24 to 0.79 times the measured resistivities of seven magnets that are ordered at 300 K, and Fe's current a polarisation of 21%, against 77% measured in a film (arXiv:2412.20531)."}, "notes": ["It's in PBEsol since we don't run r²SCAN's linear response on magnets.", "The remaining notes are on the crystal's structure and ground state.", "r²SCAN puts the magnetic metals Cr, Fe and Co too low in energy beside many of their compounds, so one that has been made can seem unstable, most of all where that element is among its competing phases.", "r²SCAN can give a metal moments that are too large, or that the real one lacks, and can choose the wrong order."], "caution": "The crystal's structure or ground state is in some doubt; see the notes after the results.", "structure": {"cell": {"a": 7.006, "c": 3.277}, "sites": [["Zr", "3f", 0.3998, 0, 0], ["Co", "1a", 0, 0, 0], ["Co", "2d", "1/3", "2/3", 0.5], ["Ga", "3g", 0.7348, 0, 0.5]], "relaxed_in": "r²SCAN", "starting_structure": "a calculated one from the Materials Project"}, "values": {"resistivity_300K_microohm_cm": null}, "ground_state": {"method": "r²SCAN", "program": "dft", "energy_above_hull_meV_per_atom": 5, "magnetic_order": "ferrimagnetic", "kind_of_order_is_decided_in_this_method": false}, "notes_on_the_results": {"notes": ["No value is given. PBEsol loses its moments, so the response would be of another state than the ground state's. Either state may be the real one.", "The remaining notes are on the crystal's structure and ground state.", "The magnetic order is undecided, since most of the net moment is that of Co spins, alone or in chains or layers, on which the other spins' couplings largely cancel, and no order was obtained that differs only in that these alternate."]}, "run_times": {"this_property": ["PBEsol single point, 3 runs (9 atoms): from 11 s (112 k-points, spin-polarised) to 60 s (960 k-points, spin-polarised) on 4 vCPUs (Intel Xeon), summing to 84 s.", "PBEsol relaxation (9 atoms, 297 k-points, 6 steps): 23 s on 4 vCPUs (Intel Xeon Platinum 8488C).", "Together these used 7.1 vCPU-minutes."]}}